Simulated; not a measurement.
{"material": "YPt₂ on Ge(111)", "family": "metallic compounds on silicon and germanium", "design": {"semiconductor": "Ge", "face": "(111)", "contact": "YPt2"}, "name": "YPt₂ on Ge(111)", "semiconductor": "Ge", "semiconductor_face": "(111)", "contact": "YPt2", "contact_structure": "relaxed from COD 2310882", "contact_space_group": "Fd-3m", "spin": "none, so any magnetic order is left out", "terminating_element": null, "segregated_element": null, "method": "Periodic cells of alternating semiconductor and contact, each with two interfaces and its own orientation of the contact, which takes the strain. The learned potential PET-MAD chose each cell's endings and arrangement. Our DFT code then relaxed all but the semiconductor's middle in r²SCAN (PAW, 480 eV). A barrier joins r²SCAN's Fermi level to the bulk's HSE06 band edges through the electrostatic potential in that middle, with spin–orbit coupling in the valence edge. It and the interface energy are means of the cell's two interfaces. The interface energy is against the bulk semiconductor and the strained contact, whose strain energy is the learned potential's, at the chemical potentials given, which are in the middle of any range that is left free, and against the pure element for any added atoms. That with no reservoir has each cell at the potentials that favour it least, of those that the two crystals allow. A relaxation has settled once its forces are under 0.12 eV/Å and the next step promises under 0.03 eV, or once they are under 0.35 eV/Å and two steps have gained under 0.03 eV.", "check_against_measurements": {"summary": "This method failed its comparison with measurements on such contacts. Against published barriers of 12 compound contacts on Si and Ge, half of them sputtered nitrides and most with one reading, it was 0.30 eV off (root mean square). The difference between two contacts was 0.36 eV off, which is worse than the 0.26 eV of predicting none, and had the right sign in only 7 of 18 pairs that differ by 0.2 eV or more. Three of the nitrides, including the worst miss, had an amorphous layer at the interface, which the calculation lacks, but it fails without them too. SiGe and interface energies are unchecked. So these values are this method's, and aren't known to be a real contact's.", "properties": {}}, "known_limit": "In the comparison with measurements, six of the seven contacts on Ge whose electron barriers were calculated under 0.35 eV measure 0.49 to 0.60 eV. So a low calculated electron barrier on Ge, or a high one for holes, is probably not a real contact's.", "notes": ["every interface is clean and at 0 K; the search lets the outer 3 to 4 Å of each crystal mix, which for a reactive metal can take up most or all of the contact, as that may be only 11 Å thick", "the search is short and can miss the lowest arrangement, and the barriers have no image lowering or band bending", "the k-mesh is shifted to leave out the zone's centre, so states at a band's very edge aren't sampled; a negative barrier means that the Fermi level lies in the band, and its size is rough", "VASP supplied the band edges' small steps from the k-mesh to the true extrema, and the spin–orbit shift"], "caution": "Some of these results are doubtful; see the notes after them.", "electron_barrier_eV": 0.53, "hole_barrier_eV": 0.13, "hse06_band_gap_eV": 0.65, "interface_energy_J_per_m2": 0.48, "interface_energy_with_no_reservoir_J_per_m2": 0.73, "values_are": "means over the cells", "cells_without_a_result": 0, "barrier_standard_error_eV": 0.1, "barrier_standard_error_is": "from the 0.14 eV by which such a contact's cells usually scatter", "chemical_potentials_against_the_elements_eV": {"Ge": 0.0, "Y": -1.78, "Pt": -0.89}, "cells": [{"contact_face": "(111)", "contact_strains_percent": [-1.8, -1.8], "area_angstrom2": 97.6, "formula": "Ge111Pt48Y24", "electron_barrier_eV": 0.52, "hole_barrier_eV": 0.13, "interface_energy_J_per_m2": 0.48, "k_mesh": [4, 4, 1], "largest_force_eV_per_angstrom": 0.08, "relaxation_settled": true, "thickest_mixed_layer_angstrom": 3.1, "contact_atoms": 72, "contact_atoms_over_3.6_angstrom_from_the_semiconductors": 37, "structure_from_the_learned_potential": {"lattice_angstrom": [[-2.007, 10.427, 0.0], [-8.027, -6.951, 0.0], [-2.08, -3.799, 39.446]], "species": ["Y", "Y", "Y", "Y", "Pt", "Pt", "Pt", "Pt", "Y", "Y", "Y", "Y", "Pt", "Pt", "Pt", "Ge", "Pt", "Ge", "Pt", "Ge", "Ge", "Pt", "Pt", "Pt", "Pt", "Pt", "Ge", "Ge", "Ge", "Ge", "Ge", "Pt", "Pt", "Ge", "Ge", "Ge", "Y", "Ge", "Ge", "Ge", "Ge", "Ge", "Ge", "Ge", "Ge", "Ge", "Ge", "Ge", "Ge", "Ge", "Ge", "Ge", "Ge", "Ge", "Ge", "Ge", "Ge", "Ge", "Ge", "Ge", "Ge", "Ge", "Ge", "Ge", "Ge", "Ge", "Ge", "Ge", "Ge", "Ge", "Ge", "Ge", "Ge", "Ge", "Ge", "Ge", "Ge", "Ge", "Ge", "Ge", "Ge", "Ge", "Ge", "Ge", "Ge", "Ge", "Ge", "Ge", "Ge", "Ge", "Ge", "Ge", "Ge", "Ge", "Ge", "Ge", "Ge", "Ge", "Ge", "Ge", "Ge", "Ge", "Ge", "Ge", "Ge", "Ge", "Ge", "Ge", "Ge", "Ge", "Ge", "Ge", "Ge", "Ge", "Ge", "Ge", "Ge", "Ge", "Ge", "Ge", "Ge", "Ge", "Ge", "Ge", "Ge", "Ge", "Ge", "Ge", "Ge", "Ge", "Ge", "Ge", "Ge", "Ge", "Ge", "Ge", "Y", "Y", "Y", "Y", "Pt", "Pt", "Pt", "Pt", "Y", "Y", "Y", "Pt", "Pt", "Pt", "Pt", "Pt", "Pt", "Pt", "Pt", "Pt", "Pt", "Pt", "Pt", "Y", "Y", "Y", "Y", "Pt", "Pt", "Pt", "Pt", "Y", "Y", "Y", "Y", "Pt", "Pt", "Pt", "Pt", "Pt", "Pt", "Pt", "Pt", "Pt", "Pt", "Pt", "Pt"], "cartesian_positions_angstrom": [[-3.856, 6.49, -16.879], [-8.229, 2.937, -16.707], [-2.918, 1.269, -16.739], [-6.92, -2.219, -16.641], [-9.021, 0.08, -16.138], [-4.008, -1.828, -15.887], [-4.949, 3.537, -16.003], [-8.029, -5.29, -15.908], [-6.053, 0.84, -15.5], [-3.256, 9.394, -14.988], [-6.86, 5.727, -15.484], [-1.75, 4.172, -15.324], [-4.563, 6.792, -14.202], [-8.614, 1.868, -14.004], [-3.663, 0.171, -14.065], [-3.781, 2.654, -13.96], [-7.166, -3.504, -13.944], [-5.326, -1.811, -13.718], [-7.726, -0.801, -13.784], [-2.123, 6.715, -13.89], [-7.027, -6.144, -13.719], [-6.116, 2.992, -13.454], [-1.374, 1.755, -13.334], [-7.094, 5.405, -12.546], [-3.031, 8.37, -12.186], [-3.922, 4.639, -12.259], [-5.209, 7.066, -11.819], [-6.478, 0.932, -12.139], [-2.334, -0.035, -11.921], [-7.847, -2.062, -11.629], [-1.997, 3.43, -11.419], [-5.458, -2.651, -11.237], [-8.604, 0.223, -11.079], [-9.186, 2.614, -11.106], [-5.938, 3.776, -11.106], [-4.62, -0.315, -10.961], [-7.485, -4.967, -10.934], [-2.917, 6.305, -10.687], [-5.929, -3.35, -8.799], [-1.969, 3.423, -8.766], [-8.074, 0.01, -8.714], [-1.998, 10.389, -8.652], [-6.017, 3.468, -8.624], [-4.052, 0.007, -8.576], [-3.937, 6.891, -8.515], [-8.002, -2.321, -7.835], [-8.025, 4.702, -7.833], [-1.999, 1.151, -7.816], [-3.964, 4.559, -7.778], [-6.071, 1.14, -7.794], [-3.97, -2.319, -7.776], [-1.967, 8.113, -7.722], [-8.027, -2.317, -5.325], [-2.007, 8.11, -5.325], [-6.02, 1.158, -5.325], [-8.027, 4.634, -5.325], [-2.007, 1.158, -5.325], [-4.013, 4.634, -5.325], [-4.013, -2.317, -5.325], [-6.02, -1.158, -4.506], [-8.027, 2.317, -4.506], [-4.013, 2.317, -4.506], [-6.02, 5.793, -4.506], [-8.027, -4.634, -4.506], [-2.007, 5.793, -4.506], [-2.007, -1.158, -4.506], [-6.02, -1.158, -2.048], [-8.027, 2.317, -2.048], [-4.013, 2.317, -2.048], [-6.02, 5.793, -2.048], [-8.027, -4.634, -2.048], [-2.007, 5.793, -2.048], [-2.007, -1.158, -2.048], [-4.013, 0.0, -1.229], [-6.02, 3.476, -1.229], [-2.007, 3.476, -1.229], [-4.013, 6.951, -1.229], [-6.02, -3.476, -1.229], [-8.027, 0.0, -1.229], [-2.007, 10.427, -1.229], [-4.013, 0.0, 1.229], [-6.02, 3.476, 1.229], [-2.007, 3.476, 1.229], [-4.013, 6.951, 1.229], [-6.02, -3.476, 1.229], [-8.027, 0.0, 1.229], [0.0, 0.0, 1.229], [-2.007, 1.158, 2.048], [-4.013, 4.634, 2.048], [-8.027, -2.317, 2.048], [-2.007, 8.11, 2.048], [-4.013, -2.317, 2.048], [-6.02, 1.158, 2.048], [-8.027, 4.634, 2.048], [-2.007, 1.158, 4.506], [-4.013, 4.634, 4.506], [-8.027, -2.317, 4.506], [-2.007, 8.11, 4.506], [-4.013, -2.317, 4.506], [-6.02, 1.158, 4.506], [-8.027, 4.634, 4.506], [-8.027, -4.634, 5.325], [-2.007, 5.793, 5.325], [-6.02, -1.158, 5.325], [-8.027, 2.317, 5.325], [-2.007, -1.158, 5.325], [-4.013, 2.317, 5.325], [-6.02, 5.793, 5.325], [-6.042, 5.811, 7.768], [-8.016, 2.308, 7.774], [-6.015, -1.16, 7.79], [-8.041, -4.67, 7.79], [-4.009, 2.335, 7.792], [-2.016, 5.806, 7.801], [-2.016, -1.164, 7.808], [-6.023, 3.503, 8.562], [-6.058, -3.483, 8.59], [-8.009, 0.002, 8.607], [-4.053, 6.948, 8.635], [-10.017, 3.425, 8.64], [-1.995, 3.48, 8.62], [-4.019, 0.023, 8.66], [-5.976, 3.547, 10.997], [-6.122, -3.432, 11.037], [-8.015, 0.041, 11.063], [-4.135, 6.898, 11.099], [-10.002, 3.355, 11.114], [-1.936, 3.479, 11.082], [-4.028, 0.069, 11.136], [-7.998, 4.643, 11.944], [-2.084, 7.849, 12.011], [-1.863, 1.163, 12.043], [-6.108, 1.351, 12.07], [-4.149, -2.309, 12.04], [-3.926, 4.583, 12.001], [-8.085, -2.188, 12.09], [-5.85, 5.221, 14.034], [-4.053, 0.311, 14.105], [-8.868, 2.647, 14.119], [-7.256, -4.097, 14.083], [-1.979, 6.76, 14.265], [-6.063, 2.156, 14.448], [-4.832, -2.454, 14.382], [-1.34, 0.936, 14.43], [-7.306, -0.537, 14.807], [-2.75, 3.661, 14.708], [-4.019, 8.34, 15.095], [-5.513, 3.959, 16.502], [-6.572, -2.818, 16.536], [-10.121, 3.197, 16.594], [-1.048, 5.004, 16.665], [-3.576, 5.77, 16.451], [-9.68, 0.596, 16.905], [-5.05, 1.416, 16.88], [-4.536, -1.177, 16.772], [-2.548, 0.565, 16.84], [-0.641, 2.382, 16.624], [-6.055, 6.663, 16.623], [-7.567, 2.199, 16.734], [-7.001, -0.288, 18.322], [-3.073, 3.196, 18.214], [-8.079, 4.91, 17.578], [-4.067, 8.46, 18.452], [-5.066, 5.48, 18.81], [-9.122, 2.196, 18.971], [-4.031, 0.173, 19.044], [-7.955, -3.214, 18.877], [-5.096, -2.787, 19.414], [-0.89, 0.988, 19.501], [-6.164, 2.74, 19.402], [-2.01, 6.116, 19.467], [-4.6, 7.025, 21.069], [-8.565, 3.513, 21.242], [-3.413, 1.824, 21.034], [-7.424, -1.66, 21.056], [-4.031, 4.407, 21.022], [-8.024, 0.901, 21.117], [-2.977, -0.764, 21.344], [-7.055, -4.294, 21.32], [-6.557, 5.25, 21.197], [-2.525, 8.69, 21.26], [-5.471, 0.128, 21.276], [-1.487, 3.646, 21.112]]}, "structure_relaxed_in_r2scan": {"lattice_angstrom": [[-2.007, 10.427, 0.0], [-8.027, -6.951, 0.0], [-2.069, -3.785, 39.406]], "species": ["Y", "Y", "Y", "Y", "Pt", "Pt", "Pt", "Pt", "Y", "Y", "Y", "Y", "Pt", "Pt", "Pt", "Ge", "Pt", "Ge", "Pt", "Ge", "Ge", "Pt", "Pt", "Pt", "Pt", "Pt", "Ge", "Ge", "Ge", "Ge", "Ge", "Pt", "Pt", "Ge", "Ge", "Ge", "Y", "Ge", "Ge", "Ge", "Ge", "Ge", "Ge", "Ge", "Ge", "Ge", "Ge", "Ge", "Ge", "Ge", "Ge", "Ge", "Ge", "Ge", "Ge", "Ge", "Ge", "Ge", "Ge", "Ge", "Ge", "Ge", "Ge", "Ge", "Ge", "Ge", "Ge", "Ge", "Ge", "Ge", "Ge", "Ge", "Ge", "Ge", "Ge", "Ge", "Ge", "Ge", "Ge", "Ge", "Ge", "Ge", "Ge", "Ge", "Ge", "Ge", "Ge", "Ge", "Ge", "Ge", "Ge", "Ge", "Ge", "Ge", "Ge", "Ge", "Ge", "Ge", "Ge", "Ge", "Ge", "Ge", "Ge", "Ge", "Ge", "Ge", "Ge", "Ge", "Ge", "Ge", "Ge", "Ge", "Ge", "Ge", "Ge", "Ge", "Ge", "Ge", "Ge", "Ge", "Ge", "Ge", "Ge", "Ge", "Ge", "Ge", "Ge", "Ge", "Ge", "Ge", "Ge", "Ge", "Ge", "Ge", "Ge", "Ge", "Y", "Y", "Y", "Y", "Pt", "Pt", "Pt", "Pt", "Y", "Y", "Y", "Pt", "Pt", "Pt", "Pt", "Pt", "Pt", "Pt", "Pt", "Pt", "Pt", "Pt", "Pt", "Y", "Y", "Y", "Y", "Pt", "Pt", "Pt", "Pt", "Y", "Y", "Y", "Y", "Pt", "Pt", "Pt", "Pt", "Pt", "Pt", "Pt", "Pt", "Pt", "Pt", "Pt", "Pt"], "cartesian_positions_angstrom": [[-3.873, 6.462, -16.874], [-8.184, 2.941, -16.671], [-2.909, 1.282, -16.696], [-6.95, -2.227, -16.59], [-9.037, 0.079, -16.1], [-4.028, -1.814, -15.846], [-4.941, 3.519, -15.994], [-7.992, -5.286, -15.854], [-6.024, 0.813, -15.507], [-3.238, 9.369, -15.013], [-6.86, 5.739, -15.432], [-1.766, 4.18, -15.288], [-4.549, 6.752, -14.196], [-8.59, 1.88, -14.008], [-3.62, 0.157, -14.009], [-3.779, 2.626, -13.949], [-7.161, -3.521, -13.847], [-5.356, -1.791, -13.72], [-7.708, -0.78, -13.758], [-2.109, 6.675, -13.834], [-7.056, -6.163, -13.674], [-6.107, 2.99, -13.454], [-1.372, 1.785, -13.277], [-7.161, 5.392, -12.478], [-3.016, 8.389, -12.195], [-3.865, 4.655, -12.307], [-5.226, 7.042, -11.816], [-6.502, 0.941, -12.14], [-2.293, -0.023, -11.838], [-7.852, -2.068, -11.607], [-1.989, 3.448, -11.353], [-5.487, -2.66, -11.24], [-8.628, 0.229, -11.069], [-9.192, 2.621, -11.084], [-5.868, 3.808, -11.14], [-4.639, -0.33, -10.986], [-7.5, -4.973, -10.834], [-2.943, 6.333, -10.7], [-5.928, -3.323, -8.798], [-1.981, 3.428, -8.721], [-8.071, 0.011, -8.706], [-2.017, 10.391, -8.629], [-6.03, 3.48, -8.648], [-4.054, 0.014, -8.587], [-3.952, 6.898, -8.512], [-7.996, -2.312, -7.835], [-8.025, 4.716, -7.844], [-2.01, 1.144, -7.81], [-3.984, 4.566, -7.778], [-6.069, 1.144, -7.802], [-3.97, -2.306, -7.781], [-1.966, 8.107, -7.732], [-8.027, -2.317, -5.325], [-2.007, 8.11, -5.325], [-6.02, 1.158, -5.325], [-8.027, 4.634, -5.325], [-2.007, 1.158, -5.325], [-4.013, 4.634, -5.325], [-4.013, -2.317, -5.325], [-6.02, -1.158, -4.506], [-8.027, 2.317, -4.506], [-4.013, 2.317, -4.506], [-6.02, 5.793, -4.506], [-8.027, -4.634, -4.506], [-2.007, 5.793, -4.506], [-2.007, -1.158, -4.506], [-6.02, -1.158, -2.048], [-8.027, 2.317, -2.048], [-4.013, 2.317, -2.048], [-6.02, 5.793, -2.048], [-8.027, -4.634, -2.048], [-2.007, 5.793, -2.048], [-2.007, -1.158, -2.048], [-4.013, 0.0, -1.229], [-6.02, 3.476, -1.229], [-2.007, 3.476, -1.229], [-4.013, 6.951, -1.229], [-6.02, -3.476, -1.229], [-8.027, 0.0, -1.229], [-2.007, 10.427, -1.229], [-4.013, 0.0, 1.229], [-6.02, 3.476, 1.229], [-2.007, 3.476, 1.229], [-4.013, 6.951, 1.229], [-6.02, -3.476, 1.229], [-8.027, 0.0, 1.229], [0.0, 0.0, 1.229], [-2.007, 1.158, 2.048], [-4.013, 4.634, 2.048], [-8.027, -2.317, 2.048], [-2.007, 8.11, 2.048], [-4.013, -2.317, 2.048], [-6.02, 1.158, 2.048], [-8.027, 4.634, 2.048], [-2.007, 1.158, 4.506], [-4.013, 4.634, 4.506], [-8.027, -2.317, 4.506], [-2.007, 8.11, 4.506], [-4.013, -2.317, 4.506], [-6.02, 1.158, 4.506], [-8.027, 4.634, 4.506], [-8.027, -4.634, 5.325], [-2.007, 5.793, 5.325], [-6.02, -1.158, 5.325], [-8.027, 2.317, 5.325], [-2.007, -1.158, 5.325], [-4.013, 2.317, 5.325], [-6.02, 5.793, 5.325], [-6.044, 5.816, 7.768], [-8.011, 2.303, 7.773], [-6.012, -1.164, 7.789], [-8.053, -4.672, 7.786], [-4.019, 2.327, 7.79], [-2.014, 5.803, 7.802], [-2.017, -1.156, 7.806], [-6.022, 3.507, 8.554], [-6.069, -3.491, 8.581], [-8.0, -0.007, 8.601], [-4.046, 6.954, 8.615], [-10.007, 3.42, 8.624], [-2.007, 3.473, 8.604], [-4.019, 0.018, 8.658], [-5.969, 3.541, 10.997], [-6.138, -3.428, 11.035], [-7.996, 0.05, 11.062], [-4.148, 6.917, 11.074], [-10.02, 3.353, 11.107], [-1.945, 3.458, 11.064], [-4.037, 0.059, 11.146], [-8.001, 4.636, 11.91], [-2.077, 7.847, 11.98], [-1.869, 1.142, 12.04], [-6.095, 1.359, 12.084], [-4.166, -2.319, 12.031], [-3.914, 4.606, 11.966], [-8.119, -2.188, 12.076], [-5.841, 5.19, 13.999], [-4.049, 0.329, 14.168], [-8.886, 2.658, 14.117], [-7.229, -4.087, 14.048], [-1.992, 6.747, 14.207], [-6.062, 2.19, 14.438], [-4.839, -2.431, 14.362], [-1.312, 0.925, 14.409], [-7.316, -0.537, 14.803], [-2.714, 3.681, 14.678], [-4.023, 8.331, 15.12], [-5.514, 3.948, 16.486], [-6.55, -2.823, 16.515], [-10.122, 3.232, 16.592], [-1.02, 5.047, 16.703], [-3.557, 5.75, 16.479], [-9.715, 0.618, 16.896], [-5.089, 1.394, 16.892], [-4.504, -1.19, 16.765], [-2.555, 0.609, 16.824], [-0.644, 2.42, 16.576], [-6.041, 6.64, 16.587], [-7.587, 2.208, 16.721], [-7.007, -0.288, 18.296], [-3.078, 3.199, 18.171], [-8.076, 4.929, 17.61], [-4.069, 8.468, 18.452], [-5.098, 5.468, 18.815], [-9.123, 2.218, 18.966], [-4.009, 0.16, 19.03], [-7.927, -3.252, 18.872], [-5.088, -2.771, 19.428], [-0.901, 1.0, 19.507], [-6.172, 2.726, 19.39], [-2.012, 6.128, 19.467], [-4.587, 7.03, 21.049], [-8.567, 3.517, 21.26], [-3.414, 1.821, 21.036], [-7.431, -1.652, 21.018], [-4.025, 4.398, 21.005], [-8.046, 0.901, 21.114], [-2.996, -0.761, 21.369], [-7.048, -4.292, 21.314], [-6.548, 5.256, 21.245], [-2.536, 8.711, 21.25], [-5.483, 0.132, 21.23], [-1.491, 3.644, 21.102]]}}, {"contact_face": "(111)", "contact_strains_percent": [-1.8, -1.8], "area_angstrom2": 97.6, "formula": "Ge112Pt41Y24", "electron_barrier_eV": 0.53, "hole_barrier_eV": 0.12, "interface_energy_J_per_m2": 0.48, "k_mesh": [4, 4, 1], "largest_force_eV_per_angstrom": 0.08, "relaxation_settled": true, "thickest_mixed_layer_angstrom": 2.1, "contact_atoms": 65, "contact_atoms_over_3.6_angstrom_from_the_semiconductors": 38, "structure_from_the_learned_potential": {"lattice_angstrom": [[-2.007, 10.427, 0.0], [-8.027, -6.951, 0.0], [2.561, 1.286, 38.706]], "species": ["Y", "Y", "Y", "Y", "Pt", "Pt", "Pt", "Pt", "Y", "Y", "Y", "Y", "Pt", "Ge", "Ge", "Pt", "Ge", "Pt", "Pt", "Ge", "Ge", "Ge", "Ge", "Ge", "Pt", "Y", "Ge", "Ge", "Ge", "Ge", "Ge", "Ge", "Ge", "Ge", "Ge", "Ge", "Ge", "Ge", "Ge", "Ge", "Ge", "Ge", "Ge", "Ge", "Ge", "Ge", "Ge", "Ge", "Ge", "Ge", "Ge", "Ge", "Ge", "Ge", "Ge", "Ge", "Ge", "Ge", "Ge", "Ge", "Ge", "Ge", "Ge", "Ge", "Ge", "Ge", "Ge", "Ge", "Ge", "Ge", "Ge", "Ge", "Ge", "Ge", "Ge", "Ge", "Ge", "Ge", "Ge", "Ge", "Ge", "Ge", "Ge", "Ge", "Ge", "Ge", "Ge", "Ge", "Ge", "Ge", "Ge", "Ge", "Ge", "Ge", "Ge", "Ge", "Ge", "Ge", "Ge", "Ge", "Ge", "Ge", "Ge", "Ge", "Ge", "Ge", "Ge", "Ge", "Ge", "Ge", "Ge", "Ge", "Ge", "Ge", "Ge", "Ge", "Ge", "Ge", "Ge", "Ge", "Ge", "Ge", "Ge", "Ge", "Ge", "Ge", "Ge", "Ge", "Ge", "Ge", "Y", "Y", "Y", "Y", "Pt", "Pt", "Pt", "Pt", "Y", "Y", "Y", "Pt", "Pt", "Pt", "Pt", "Pt", "Pt", "Pt", "Pt", "Pt", "Pt", "Pt", "Pt", "Y", "Y", "Y", "Y", "Pt", "Pt", "Pt", "Pt", "Y", "Y", "Y", "Y", "Pt", "Pt", "Pt", "Pt", "Pt", "Pt", "Pt", "Pt", "Pt", "Pt", "Pt", "Pt"], "cartesian_positions_angstrom": [[-8.299, -4.643, -16.404], [-5.235, 4.022, -15.983], [-4.294, -1.165, -15.958], [-9.397, 0.498, -15.883], [-7.331, -1.957, -15.25], [-8.526, 3.524, -15.269], [-3.201, 1.803, -15.304], [-4.458, 7.008, -15.079], [-6.357, 1.117, -14.737], [-1.286, -0.351, -14.611], [-5.38, -4.141, -14.644], [-2.04, 4.367, -14.457], [-8.187, -4.671, -13.691], [-4.64, 5.322, -13.233], [-5.961, -1.46, -13.249], [-6.618, 3.699, -13.2], [-8.789, 2.11, -13.176], [-3.877, 0.195, -13.074], [-8.325, -0.373, -12.98], [-4.352, 2.632, -13.163], [-3.128, -2.196, -13.002], [-1.804, 1.339, -12.055], [-6.224, -5.188, -12.012], [-2.466, 5.882, -11.876], [-5.249, -2.966, -11.302], [-8.077, -2.839, -11.316], [-2.961, 3.416, -11.081], [-9.783, 3.492, -11.112], [-4.673, 6.815, -11.018], [-7.206, 0.425, -10.904], [-6.848, 2.892, -10.899], [-4.838, -0.457, -10.857], [-5.885, -3.446, -8.873], [-2.027, 3.458, -8.692], [-7.985, -0.017, -8.6], [-9.981, 3.449, -8.631], [-6.041, 3.46, -8.618], [-4.069, 6.989, -8.602], [-4.018, 0.004, -8.569], [-7.958, -2.366, -7.863], [-1.992, 8.083, -7.815], [-1.978, 1.149, -7.819], [-8.002, 4.694, -7.81], [-4.01, 4.646, -7.805], [-4.036, -2.289, -7.732], [-6.008, 1.166, -7.723], [-8.027, -2.317, -5.325], [-2.007, 8.11, -5.325], [-6.02, 1.158, -5.325], [-8.027, 4.634, -5.325], [-2.007, 1.158, -5.325], [-4.013, 4.634, -5.325], [-4.013, -2.317, -5.325], [-6.02, -1.158, -4.506], [-8.027, 2.317, -4.506], [-4.013, 2.317, -4.506], [-6.02, 5.793, -4.506], [-8.027, -4.634, -4.506], [-2.007, 5.793, -4.506], [-2.007, -1.158, -4.506], [-6.02, -1.158, -2.048], [-8.027, 2.317, -2.048], [-4.013, 2.317, -2.048], [-6.02, 5.793, -2.048], [-8.027, -4.634, -2.048], [-2.007, 5.793, -2.048], [-2.007, -1.158, -2.048], [-4.013, 0.0, -1.229], [-6.02, 3.476, -1.229], [-2.007, 3.476, -1.229], [-4.013, 6.951, -1.229], [-6.02, -3.476, -1.229], [-8.027, 0.0, -1.229], [-2.007, 10.427, -1.229], [-4.013, 0.0, 1.229], [-6.02, 3.476, 1.229], [-2.007, 3.476, 1.229], [-4.013, 6.951, 1.229], [-6.02, -3.476, 1.229], [-8.027, 0.0, 1.229], [0.0, 0.0, 1.229], [-2.007, 1.158, 2.048], [-4.013, 4.634, 2.048], [-8.027, -2.317, 2.048], [-2.007, 8.11, 2.048], [-4.013, -2.317, 2.048], [-6.02, 1.158, 2.048], [-8.027, 4.634, 2.048], [-2.007, 1.158, 4.506], [-4.013, 4.634, 4.506], [-8.027, -2.317, 4.506], [-2.007, 8.11, 4.506], [-4.013, -2.317, 4.506], [-6.02, 1.158, 4.506], [-8.027, 4.634, 4.506], [-8.027, -4.634, 5.325], [-2.007, 5.793, 5.325], [-6.02, -1.158, 5.325], [-8.027, 2.317, 5.325], [-2.007, -1.158, 5.325], [-4.013, 2.317, 5.325], [-6.02, 5.793, 5.325], [-8.053, -4.636, 7.762], [-6.021, 5.784, 7.77], [-6.012, -1.153, 7.776], [-7.98, 2.328, 7.802], [-2.033, 5.76, 7.808], [-2.033, -1.122, 7.805], [-4.025, 2.306, 7.798], [-6.038, -3.486, 8.496], [-4.04, 6.981, 8.596], [-10.005, 3.477, 8.578], [-8.037, -0.018, 8.584], [-2.026, 3.43, 8.662], [-5.978, 3.503, 8.681], [-4.049, 0.015, 8.704], [-6.097, -3.498, 10.902], [-9.886, 3.473, 11.018], [-4.093, 7.06, 11.044], [-8.068, -0.078, 11.029], [-1.97, 3.408, 11.142], [-5.966, 3.579, 11.176], [-4.085, 0.003, 11.212], [-4.274, -2.365, 12.007], [-2.012, 8.119, 11.964], [-1.896, 0.965, 12.039], [-3.853, 4.821, 12.045], [-7.973, -2.438, 12.039], [-6.168, 1.236, 12.055], [-7.947, 4.801, 12.079], [-3.83, 2.423, 13.8], [-4.162, 7.738, 14.128], [-8.458, -0.369, 14.076], [-9.244, 3.178, 14.116], [-5.176, -3.097, 14.232], [-3.094, 5.049, 14.416], [-1.961, 0.429, 14.449], [-6.558, 1.789, 14.415], [-8.465, -3.82, 14.81], [-6.076, 4.808, 14.869], [-4.832, -0.531, 15.086], [-6.746, -2.172, 16.574], [-6.344, -4.787, 16.5], [-2.349, -1.337, 16.586], [-7.784, 3.054, 16.546], [-1.273, 5.488, 16.499], [-5.32, 2.177, 16.798], [-3.26, 3.811, 16.824], [-2.876, 1.209, 16.88], [-3.815, 6.379, 16.689], [-4.287, -3.146, 16.842], [-0.354, 0.486, 16.663], [-7.269, 0.411, 16.669], [-4.766, -0.427, 18.443], [-0.862, 2.998, 18.274], [-5.751, 4.686, 18.342], [-1.799, 8.201, 17.578], [-8.796, 4.09, 18.85], [-4.635, 7.693, 18.916], [-7.902, -1.012, 18.856], [-3.861, 2.42, 19.083], [-5.827, -3.394, 19.238], [-1.628, -0.002, 19.47], [-6.978, 1.812, 19.487], [-2.721, 5.468, 19.463], [-7.242, 4.479, 21.026], [-3.221, 7.962, 21.233], [-6.279, -0.762, 21.056], [-2.27, 2.683, 21.222], [-7.796, -5.118, 21.066], [-3.725, -1.602, 21.09], [-8.756, 0.109, 21.343], [-4.771, 3.578, 21.322], [-9.23, 2.747, 21.344], [-5.18, 6.185, 21.12], [-8.32, -2.505, 21.041], [-4.307, 0.982, 21.314]]}, "structure_relaxed_in_r2scan": {"lattice_angstrom": [[-2.007, 10.427, 0.0], [-8.027, -6.951, 0.0], [2.586, 1.341, 38.693]], "species": ["Y", "Y", "Y", "Y", "Pt", "Pt", "Pt", "Pt", "Y", "Y", "Y", "Y", "Pt", "Ge", "Ge", "Pt", "Ge", "Pt", "Pt", "Ge", "Ge", "Ge", "Ge", "Ge", "Pt", "Y", "Ge", "Ge", "Ge", "Ge", "Ge", "Ge", "Ge", "Ge", "Ge", "Ge", "Ge", "Ge", "Ge", "Ge", "Ge", "Ge", "Ge", "Ge", "Ge", "Ge", "Ge", "Ge", "Ge", "Ge", "Ge", "Ge", "Ge", "Ge", "Ge", "Ge", "Ge", "Ge", "Ge", "Ge", "Ge", "Ge", "Ge", "Ge", "Ge", "Ge", "Ge", "Ge", "Ge", "Ge", "Ge", "Ge", "Ge", "Ge", "Ge", "Ge", "Ge", "Ge", "Ge", "Ge", "Ge", "Ge", "Ge", "Ge", "Ge", "Ge", "Ge", "Ge", "Ge", "Ge", "Ge", "Ge", "Ge", "Ge", "Ge", "Ge", "Ge", "Ge", "Ge", "Ge", "Ge", "Ge", "Ge", "Ge", "Ge", "Ge", "Ge", "Ge", "Ge", "Ge", "Ge", "Ge", "Ge", "Ge", "Ge", "Ge", "Ge", "Ge", "Ge", "Ge", "Ge", "Ge", "Ge", "Ge", "Ge", "Ge", "Ge", "Ge", "Ge", "Ge", "Y", "Y", "Y", "Y", "Pt", "Pt", "Pt", "Pt", "Y", "Y", "Y", "Pt", "Pt", "Pt", "Pt", "Pt", "Pt", "Pt", "Pt", "Pt", "Pt", "Pt", "Pt", "Y", "Y", "Y", "Y", "Pt", "Pt", "Pt", "Pt", "Y", "Y", "Y", "Y", "Pt", "Pt", "Pt", "Pt", "Pt", "Pt", "Pt", "Pt", "Pt", "Pt", "Pt", "Pt"], "cartesian_positions_angstrom": [[-8.339, -4.674, -16.38], [-5.274, 3.984, -16.004], [-4.352, -1.169, -15.971], [-9.451, 0.453, -15.829], [-7.347, -1.958, -15.213], [-8.562, 3.497, -15.21], [-3.291, 1.665, -15.411], [-4.449, 6.989, -15.11], [-6.449, 1.084, -14.723], [-1.362, -0.41, -14.655], [-5.39, -4.183, -14.669], [-2.038, 4.295, -14.411], [-8.169, -4.778, -13.657], [-4.631, 5.315, -13.288], [-6.022, -1.464, -13.203], [-6.611, 3.7, -13.157], [-8.77, 2.177, -13.048], [-3.939, 0.152, -13.1], [-8.368, -0.356, -12.946], [-4.351, 2.601, -13.373], [-3.177, -2.25, -13.034], [-1.937, 1.353, -12.101], [-6.188, -5.206, -11.981], [-2.516, 5.81, -11.875], [-5.201, -2.982, -11.321], [-8.066, -2.867, -11.25], [-3.078, 3.324, -10.996], [-9.94, 3.603, -11.195], [-4.591, 6.891, -10.976], [-7.148, 0.52, -10.891], [-6.124, 2.868, -10.893], [-4.84, -0.486, -10.851], [-5.864, -3.418, -8.878], [-2.014, 3.48, -8.659], [-7.976, 0.048, -8.618], [-9.982, 3.483, -8.666], [-6.028, 3.492, -8.522], [-4.062, 7.01, -8.554], [-3.995, 0.029, -8.578], [-7.934, -2.316, -7.88], [-1.98, 8.121, -7.818], [-1.956, 1.167, -7.816], [-8.022, 4.728, -7.826], [-3.994, 4.662, -7.781], [-4.032, -2.258, -7.726], [-5.983, 1.17, -7.709], [-8.027, -2.317, -5.325], [-2.007, 8.11, -5.325], [-6.02, 1.158, -5.325], [-8.027, 4.634, -5.325], [-2.007, 1.158, -5.325], [-4.013, 4.634, -5.325], [-4.013, -2.317, -5.325], [-6.02, -1.158, -4.506], [-8.027, 2.317, -4.506], [-4.013, 2.317, -4.506], [-6.02, 5.793, -4.506], [-8.027, -4.634, -4.506], [-2.007, 5.793, -4.506], [-2.007, -1.158, -4.506], [-6.02, -1.158, -2.048], [-8.027, 2.317, -2.048], [-4.013, 2.317, -2.048], [-6.02, 5.793, -2.048], [-8.027, -4.634, -2.048], [-2.007, 5.793, -2.048], [-2.007, -1.158, -2.048], [-4.013, 0.0, -1.229], [-6.02, 3.476, -1.229], [-2.007, 3.476, -1.229], [-4.013, 6.951, -1.229], [-6.02, -3.476, -1.229], [-8.027, 0.0, -1.229], [-2.007, 10.427, -1.229], [-4.013, 0.0, 1.229], [-6.02, 3.476, 1.229], [-2.007, 3.476, 1.229], [-4.013, 6.951, 1.229], [-6.02, -3.476, 1.229], [-8.027, 0.0, 1.229], [0.0, 0.0, 1.229], [-2.007, 1.158, 2.048], [-4.013, 4.634, 2.048], [-8.027, -2.317, 2.048], [-2.007, 8.11, 2.048], [-4.013, -2.317, 2.048], [-6.02, 1.158, 2.048], [-8.027, 4.634, 2.048], [-2.007, 1.158, 4.506], [-4.013, 4.634, 4.506], [-8.027, -2.317, 4.506], [-2.007, 8.11, 4.506], [-4.013, -2.317, 4.506], [-6.02, 1.158, 4.506], [-8.027, 4.634, 4.506], [-8.027, -4.634, 5.325], [-2.007, 5.793, 5.325], [-6.02, -1.158, 5.325], [-8.027, 2.317, 5.325], [-2.007, -1.158, 5.325], [-4.013, 2.317, 5.325], [-6.02, 5.793, 5.325], [-8.053, -4.642, 7.761], [-6.018, 5.788, 7.766], [-6.014, -1.153, 7.77], [-7.98, 2.324, 7.803], [-2.036, 5.757, 7.806], [-2.027, -1.124, 7.803], [-4.026, 2.31, 7.802], [-6.036, -3.487, 8.477], [-4.034, 6.983, 8.588], [-9.999, 3.469, 8.574], [-8.042, -0.026, 8.563], [-2.018, 3.425, 8.662], [-5.98, 3.512, 8.679], [-4.044, 0.006, 8.682], [-6.085, -3.496, 10.883], [-9.91, 3.483, 11.023], [-4.081, 7.026, 11.046], [-8.05, -0.081, 11.005], [-1.975, 3.378, 11.153], [-5.953, 3.584, 11.189], [-4.095, 0.005, 11.188], [-4.249, -2.376, 11.981], [-1.999, 8.108, 11.941], [-1.929, 0.93, 12.058], [-3.809, 4.803, 12.086], [-7.96, -2.441, 11.994], [-6.169, 1.243, 12.023], [-7.952, 4.812, 12.064], [-3.788, 2.431, 14.041], [-4.153, 7.73, 14.112], [-8.463, -0.4, 14.032], [-9.237, 3.15, 14.079], [-5.218, -3.149, 14.17], [-3.058, 5.076, 14.438], [-1.955, 0.383, 14.449], [-6.572, 1.762, 14.356], [-8.4, -3.836, 14.782], [-6.1, 4.781, 14.797], [-4.85, -0.576, 15.054], [-6.789, -2.211, 16.588], [-6.254, -4.798, 16.501], [-2.292, -1.321, 16.568], [-7.751, 3.022, 16.496], [-1.296, 5.52, 16.498], [-5.278, 2.116, 16.697], [-3.294, 3.84, 16.862], [-2.808, 1.243, 16.912], [-3.831, 6.406, 16.708], [-4.293, -3.06, 16.81], [-0.299, 0.504, 16.638], [-7.261, 0.386, 16.618], [-4.763, -0.419, 18.409], [-0.83, 3.034, 18.234], [-5.774, 4.669, 18.274], [-1.764, 8.219, 17.619], [-8.736, 4.047, 18.824], [-4.661, 7.73, 18.916], [-7.889, -0.99, 18.849], [-3.988, 2.42, 19.063], [-5.784, -3.407, 19.245], [-1.625, 0.024, 19.456], [-6.965, 1.801, 19.528], [-2.752, 5.479, 19.445], [-7.245, 4.473, 21.062], [-3.22, 7.945, 21.228], [-6.276, -0.78, 21.081], [-2.269, 2.661, 21.081], [-7.762, -5.057, 20.951], [-3.708, -1.565, 21.111], [-8.742, 0.161, 21.314], [-4.753, 3.617, 21.346], [-9.283, 2.791, 21.316], [-5.221, 6.207, 21.114], [-8.359, -2.464, 21.029], [-4.356, 1.012, 21.311]]}}], "notes_on_the_results": {"notes": ["in all of its cells the two crystals have mixed, so the interface isn't abrupt: the barrier there is that of the mixed layer found, and not of the contact's own crystal and face, and the interface energy includes the heat of that reaction, as far as this thin cell and short search let it go", "the search could add or remove atoms at the chemical potentials given, as if from a reservoir, and the interface energy includes what that gained; had the two crystals been their only source, with pure elements left over, the same cells would give 0.73 J/m², or less if those elements reacted in turn"]}, "run_times": ["structure search with the learned potential PET-MAD, 2 runs (177 to 183 atoms): 608 to 801 s each on 16 vCPUs (Intel Xeon).", "r²SCAN relaxation in our DFT code, 2 runs (177 to 183 atoms): 147 to 183 s each on 60 vCPUs (Intel Xeon).", "r²SCAN single point in our DFT code (183 atoms): 990 s on 60 vCPUs (AMD EPYC).", "r²SCAN single point in our DFT code (177 atoms): 194 s on 60 vCPUs (Intel Xeon)."]}